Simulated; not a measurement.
{"series": "added X (2.5 per nm², or 1/4 for each (1×1) cell of the unreconstructed face), on bare Mo(100)", "what_changes": "the halogen X", "about": "These values are gathered from the members' own records, and the series may have further members that aren't given here. A pair of members is compared in the methods that have both. The methods disagree on it if two put it in opposite orders, each by more than any stated margin, and it's otherwise too close to tell if one is within that margin. Signs are counted likewise. A percentage is null where the mean size is within the margin. Agreement between methods doesn't show that they're right.", "quantities": [{"quantity": "the mean energy of 1/2 X₂(g) → X(surface), in eV", "methods_and_checks": ["r²SCAN+rVV10, on the lowest structures that a search on learned potentials and DFT's relaxations found. A mean or a change counts from the starting surface. RPBE and rev-vdW-DF2 are single points on the r²SCAN+rVV10 structures and lattice, and of those only rev-vdW-DF2 has dispersion. The cell keeps the untreated lattice, so a modified layer can be strained. Energies have no zero-point, thermal or spin–orbit terms, and none is a barrier. Against measurements, r²SCAN+rVV10 overbound atoms on metals by a mean 12% of their bonds (28% for halogens), where RPBE erred by 5%, and its shifts of levels were off by 38%. Both missed our marks."], "members": [{"member": "F", "note": "The added atoms lie on the surface, and break none of its back bonds. These changes count from a shifted, turned or mirrored copy of the starting surface, which is nearer to this structure. Its own record lists a doubt.", "r²SCAN+rVV10": -4.63, "RPBE": -4.09, "rev-vdW-DF2": -4.35}, {"member": "Cl", "note": "The added atoms lie on the surface, and break none of its back bonds. These changes count from a shifted, turned or mirrored copy of the starting surface, which is nearer to this structure. Its own record lists a doubt.", "r²SCAN+rVV10": -3.48, "RPBE": -2.87, "rev-vdW-DF2": -3.19}, {"member": "Br", "note": "The added atoms lie on the surface, and break none of its back bonds. Its own record lists a doubt.", "r²SCAN+rVV10": -3.28, "RPBE": -2.55, "rev-vdW-DF2": -3.04}], "agreement": {"margin": 0.03, "all methods": {"on_each_member's_sign": {"agree": 3, "disagree": 0}, "on_each_pair's_order": {"agree": 3, "disagree": 0}}, "RPBE against r²SCAN+rVV10": {"on_each_member's_sign": {"agree": 3, "disagree": 0}, "on_each_pair's_order": {"agree": 3, "disagree": 0}, "mean_difference": 0.627, "mean_absolute_difference_as_percent_of_the_mean_size": 16.5, "mean_absolute_difference_in_changes_between_members_as_percent_of_their_mean_size": 14.1}, "rev-vdW-DF2 against r²SCAN+rVV10": {"on_each_member's_sign": {"agree": 3, "disagree": 0}, "on_each_pair's_order": {"agree": 3, "disagree": 0}, "mean_difference": 0.27, "mean_absolute_difference_as_percent_of_the_mean_size": 7.1, "mean_absolute_difference_in_changes_between_members_as_percent_of_their_mean_size": 3.7}}}, {"quantity": "the change of the work function, in eV", "methods_and_checks": ["r²SCAN+rVV10, on the lowest structures that a search on learned potentials and DFT's relaxations found. A mean or a change counts from the starting surface. RPBE and rev-vdW-DF2 are single points on the r²SCAN+rVV10 structures and lattice, and of those only rev-vdW-DF2 has dispersion. The cell keeps the untreated lattice, so a modified layer can be strained. Energies have no zero-point, thermal or spin–orbit terms, and none is a barrier. Against measurements, r²SCAN+rVV10 overbound atoms on metals by a mean 12% of their bonds (28% for halogens), where RPBE erred by 5%, and its shifts of levels were off by 38%. Both missed our marks."], "members": [{"member": "F", "note": "Its own record lists a doubt.", "r²SCAN+rVV10": 0.42, "RPBE": 0.43, "rev-vdW-DF2": 0.42}, {"member": "Cl", "note": "Its own record lists a doubt.", "r²SCAN+rVV10": 0.48, "RPBE": 0.51, "rev-vdW-DF2": 0.44}, {"member": "Br", "note": "Its own record lists a doubt.", "r²SCAN+rVV10": 0.0, "RPBE": 0.02, "rev-vdW-DF2": -0.05}], "agreement": {"margin": 0.03, "all methods": {"on_each_member's_sign": {"agree": 2, "disagree": 0, "too_close_to_tell": 1}, "on_each_pair's_order": {"agree": 2, "disagree": 0, "too_close_to_tell": 1}}, "RPBE against r²SCAN+rVV10": {"on_each_member's_sign": {"agree": 2, "disagree": 0, "too_close_to_tell": 1}, "on_each_pair's_order": {"agree": 3, "disagree": 0}, "mean_difference": 0.02, "mean_absolute_difference_as_percent_of_the_mean_size": 6.7, "mean_absolute_difference_in_changes_between_members_as_percent_of_their_mean_size": 4.2}, "rev-vdW-DF2 against r²SCAN+rVV10": {"on_each_member's_sign": {"agree": 2, "disagree": 0, "too_close_to_tell": 1}, "on_each_pair's_order": {"agree": 2, "disagree": 0, "too_close_to_tell": 1}, "mean_difference": -0.03, "mean_absolute_difference_as_percent_of_the_mean_size": 10.0, "mean_absolute_difference_in_changes_between_members_as_percent_of_their_mean_size": 10.4}}}, {"quantity": "the energy to take off Mo(g), in eV", "methods_and_checks": ["r²SCAN+rVV10. Each value is one local removal from the lowest structure that a search found, with ligands from within 5 Å. What stays behind was only relaxed, so a value is an upper bound, and can jump by several eV between members with the atom that was within reach and how well its hole heals. All the methods share those structures, so their agreement doesn't make such a jump a trend in etching. None has been checked against a measurement. RPBE and rev-vdW-DF2 are single points on the r²SCAN+rVV10 structures and lattice, and of those only rev-vdW-DF2 has dispersion. The cell keeps the untreated lattice, so a modified layer can be strained. Energies have no zero-point, thermal or spin–orbit terms, and none is a barrier."], "members": [{"member": "F", "note": "Bonds cut: 6 Mo–Mo and 1 Mo–F. Its own record lists a doubt.", "r²SCAN+rVV10": 6.4, "RPBE": 5.81, "rev-vdW-DF2": 7.07}, {"member": "Cl", "note": "Bonds cut: 6 Mo–Mo and 1 Mo–Cl. Its own record lists a doubt.", "r²SCAN+rVV10": 6.43, "RPBE": 5.93, "rev-vdW-DF2": 7.12}, {"member": "Br", "note": "Bonds cut: 4 Mo–Mo and 1 Mo–Br. With the rest in its lowest known form it would be 6.27 eV in r²SCAN+rVV10, by a run with a doubt. Its own record lists a doubt.", "r²SCAN+rVV10": 6.49, "RPBE": 6.01, "rev-vdW-DF2": 7.25}], "agreement": {"margin": 0.03, "all methods": {"on_each_member's_sign": {"agree": 3, "disagree": 0}, "on_each_pair's_order": {"agree": 2, "disagree": 0, "too_close_to_tell": 1}}, "RPBE against r²SCAN+rVV10": {"on_each_member's_sign": {"agree": 3, "disagree": 0}, "on_each_pair's_order": {"agree": 2, "disagree": 0, "too_close_to_tell": 1}, "mean_difference": -0.523, "mean_absolute_difference_as_percent_of_the_mean_size": 8.1, "mean_absolute_difference_in_changes_between_members_as_percent_of_their_mean_size": 122.2}, "rev-vdW-DF2 against r²SCAN+rVV10": {"on_each_member's_sign": {"agree": 3, "disagree": 0}, "on_each_pair's_order": {"agree": 2, "disagree": 0, "too_close_to_tell": 1}, "mean_difference": 0.707, "mean_absolute_difference_as_percent_of_the_mean_size": 11.0, "mean_absolute_difference_in_changes_between_members_as_percent_of_their_mean_size": 100.0}}}]}